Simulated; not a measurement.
{"formula": "Cs2SO3", "space_group": "P-3m1", "property": "spin–orbit splittings at the band edges", "method": {"name": "r²SCAN with spin–orbit coupling", "program": "dft", "known_error": "In our tests on 11 semiconductors with no atom heavier than tellurium, r²SCAN's split-off energies were typically 5% under the measured ones (in Carrier and Wei, arXiv:cond-mat/0403409), while its gaps are usually too narrow, and its spin splittings have had only one test against measurement (Sakano et al., arXiv:1205.3005)."}, "notes": ["The bands, and so the gap, were made self-consistent with spin–orbit coupling, with no atom moved.", "The crystal has an inversion, which with time reversal keeps every level twofold, so no band's spins are split.", "Coordinates of k are in the reciprocal axes of the conventional cell.", "The remaining notes are on the crystal's structure and ground state.", "The gap in r²SCAN is typically 20 to 30% too narrow, by our tests."], "structure": {"cell": {"a": 6.452, "c": 7.864}, "sites": [["Cs", "1a", 0, 0, 0], ["Cs", "1b", 0, 0, 0.5], ["Cs", "2d", "1/3", "2/3", 0.1794], ["S", "2d", "1/3", "2/3", 0.6926], ["O", "6i", 0.2075, 0.7925, 0.7701]], "relaxed_in": "r²SCAN", "starting_structure": "a calculated one from the Alexandria database"}, "values": {"r²SCAN_gap_without_the_coupling_eV": 4.7, "r²SCAN_gap_with_the_coupling_eV": 4.69, "valence_top_at": "L", "conduction_bottom_at": "near k = (0.27, 0, 0.31)", "valence_spin_splitting_meV": 0, "valence_spin_splitting_coefficient_α_eV_Å": 0, "conduction_spin_splitting_meV": 0, "conduction_spin_splitting_coefficient_α_eV_Å": 0}, "ground_state": {"method": "r²SCAN", "program": "dft", "energy_above_hull_meV_per_atom": 102, "magnetic_order": "none"}, "notes_on_the_results": {"notes": ["Without the coupling, neither edge is a threefold level that lies clear of the other bands, so no split-off energy is given."]}, "run_times": {"this_property": ["r²SCAN+SOC single point with band energies (12 atoms, 36 k-points, with a search for the band edges over many further k-points): 13 s on 16 vCPUs (Intel Xeon)."]}}